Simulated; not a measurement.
{"formula": "Li2CoF4", "space_group": "C2/m", "property": "electric field gradients and quadrupole couplings", "method": {"name": "r²SCAN+U (U = 2.3 eV on Co)", "program": "dft", "known_error": "In our tests on 74 crystals, none a known magnet or with a U, 83 quadrupole couplings lay typically 10% from the measured ones, but small ones can be far off, and in four salts with nearly degenerate d orbitals Fe's Mössbauer splittings were mostly 1.6 to 3 times too large."}, "notes": ["The gradients are for atoms at rest. Vzz is the tensor's principal value of largest size. A coupling is the size of eQVzz/h, for the isotope's tabulated quadrupole moment Q (Stone, IAEA, INDC(NDS)-0833, 2021). A site's number counts its element's sites in the structure's order.", "The gradients are those of the magnetic state, whose order, uneven filling of the orbitals or slight distortion can give a site a gradient or an asymmetry that the structure's symmetry forbids. Where it makes a site's atoms differ, the largest is given. An NQR line leaves out the hyperfine field of that order, which would split it.", "The remaining notes are on the crystal's structure and ground state.", "In our tests on five chlorides and bromides, the gap in r²SCAN with a U was up to 1.5 eV too narrow. We have tested no fluoride, whose gap may be several eV too narrow.", "r²SCAN+U can choose the wrong magnetic order, or give one to a crystal that really has none.", "With a U, an order of the d orbitals can distort a crystal far more than it really does."], "caution": "Some of these results are doubtful; see the notes after them.", "values": {"sites": {"Li1": {"Vzz_1e21_V_per_m2": 0.09, "asymmetry": 0.02, "isotope": "7Li", "quadrupole_coupling_size_MHz": 0.087, "highest_NQR_line_MHz": 0.043}, "Li2": {"Vzz_1e21_V_per_m2": 0.08, "asymmetry": 0.05, "isotope": "7Li", "quadrupole_coupling_size_MHz": 0.077, "highest_NQR_line_MHz": 0.039}, "Li3": {"Vzz_1e21_V_per_m2": -0.052, "asymmetry": 0.46, "isotope": "7Li", "quadrupole_coupling_size_MHz": 0.05, "highest_NQR_line_MHz": 0.026}, "Co": {"Vzz_1e21_V_per_m2": 9.05, "asymmetry": 0.93, "Vzz_axis": "at 54° to its shortest bond (to F)", "isotope": "59Co", "quadrupole_coupling_size_MHz": 91.9, "highest_NQR_line_MHz": 17.9}, "F1": {"Vzz_1e21_V_per_m2": -3.67, "asymmetry": 0.03}, "F2": {"Vzz_1e21_V_per_m2": -3.44, "asymmetry": 0.1}, "F3": {"Vzz_1e21_V_per_m2": 4.12, "asymmetry": 0.21}}}, "structure": {"cell": {"a": 10.061, "b": 6.055, "c": 5.807, "beta": 124.92}, "sites": [["Li", "2a", 0, 0, 0], ["Li", "2c", 0, 0, 0.5], ["Li", "4i", 0.3843, 0, 0.6336], ["Co", "4e", 0.25, 0.25, 0], ["F", "4i", 0.2451, 0, 0.7566], ["F", "4i", 0.2471, 0, 0.2351], ["F", "8j", 0.0078, 0.2335, 0.7581]], "relaxed_in": "r²SCAN+U (U = 2.3 eV on Co)", "starting_structure": "a guess, made by putting other elements into another crystal's structure, and relaxing or resizing it with learned potentials"}, "ground_state": {"method": "r²SCAN+U", "program": "dft", "energy_above_hull_meV_per_atom": 20, "magnetic_order": "antiferromagnetic", "kind_of_order_is_decided_in_this_method": false}, "notes_on_the_results": {"notes": ["By Löwdin's projections, Co's d orbitals hold 7.20 electrons, and dxy + dx²−y² − (dxz + dyz)/2 − dz² is +0.33, with z along the axis of Vzz. These counts move charge from anions to cations, so they compare only between sites with like neighbours, and to about 0.03 electron. A positive imbalance makes Vzz more positive, but uneven p orbitals, which aren't counted, often outweigh it.", "Where the asymmetry is near 1, Vzz's sign and axis say little.", "The remaining notes are on the crystal's structure and ground state.", "The crystal's structure is within 0.1 Å of space group Imma.", "The crystal's relaxation began in space group Imma with 14 atoms in the primitive cell, and didn't keep that symmetry.", "The magnetic order is undecided, since the lowest states are too close to rank with confidence.", "The gap depends on the order: in r²SCAN+U and on the same k-points, another state, with a net moment of 3.0 μB per formula unit, has a gap that is 0.07 eV narrower.", "The electrons with a U may settle in several states, and this is the lowest that a search found in this cell."]}, "run_times": {"this_property": ["r²SCAN+U single point with electric field gradients (28 atoms, 144 k-points, spin-polarised): 51 s on 16 vCPUs (Intel Xeon).", "r²SCAN+U single point (28 atoms, 144 k-points, spin-polarised): 81 s on 16 vCPUs (Intel Xeon).", "Together these used 35 vCPU-minutes."]}}